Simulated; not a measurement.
{"material": "amorphous Fe₆₇B₂₄Si₉", "nominal_atomic_percent": {"B": 24.0, "Fe": 67.0, "Si": 9.0}, "how_its_cells_were_made": "The learned potential PET-OMat-S 1.0 cooled 4 melts of about 100 atoms (starting temperature 2400 to 2500 K) at 66 to 69 K/ps, with its pressure corrected to DFT's, to 45% of their starting temperature, and then to 300 K in a few ps. VASP, in r²SCAN at one k-point, with collinear spin from a ferromagnetic start, then relaxed each glass's atoms and volume at 0 K. So fast a quench leaves more disorder than a real glass has, and the composition may really crystallise or unmix.", "cell": "Number 4 of 4. One cell's values scatter about the glass's.", "atoms_in_the_cell": {"B": 24, "Fe": 67, "Si": 9}, "structure": {"method": "A learned potential's quench, relaxed in r²SCAN by VASP.", "cubic_cell_side_angstrom": 10.066, "positions_angstrom": {"B": [[3.04, 2.8, 6.2], [9.58, 3.32, 6.6], [8.07, 6.43, 4.52], [2.98, 0.39, 3.39], [4.96, 8.89, 0.23], [0.55, 5.02, 6.14], [9.59, 6.24, 9.96], [5.9, 9.02, 3.5], [2.52, 6.33, 9.73], [4.33, 9.61, 5.83], [4.37, 3.7, 2.47], [7.67, 7.75, 5.61], [4.99, 5.8, 7.59], [3.99, 6.23, 4.5], [2.55, 7.77, 7.34], [2.77, 8.75, 5.88], [4.48, 1.38, 8.49], [2.1, 8.09, 2.59], [10.03, 3.46, 3.56], [0.51, 0.72, 5.08], [0.8, 5.1, 4.36], [3.75, 4.7, 3.72], [2.69, 3.93, 9.17], [9.5, 8.79, 1.81]], "Fe": [[8.13, 2.89, 2.79], [0.87, 4.73, 9.81], [0.01, 7.32, 3.49], [6.32, 6.26, 0.31], [5.08, 4.73, 5.67], [3.45, 1.82, 1.97], [8.16, 0.57, 9.04], [6.0, 3.98, 1.06], [1.95, 3.79, 3.04], [3.83, 8.33, 3.96], [2.81, 5.74, 7.74], [9.65, 0.87, 0.99], [3.53, 7.52, 1.14], [6.31, 9.23, 5.57], [5.99, 7.01, 4.39], [4.41, 5.22, 9.53], [8.9, 2.07, 4.94], [2.27, 6.23, 3.25], [5.69, 0.89, 0.26], [3.74, 2.68, 4.27], [1.03, 7.08, 1.04], [4.87, 5.81, 2.44], [2.45, 1.77, 7.92], [8.39, 7.13, 1.3], [4.26, 7.61, 8.84], [0.9, 9.14, 6.94], [7.88, 8.31, 3.51], [6.92, 8.56, 9.67], [9.55, 8.62, 9.79], [9.1, 4.88, 7.76], [9.47, 6.85, 6.05], [2.67, 4.73, 5.47], [2.86, 4.83, 1.18], [6.43, 2.34, 8.56], [1.45, 9.12, 4.23], [4.9, 1.58, 6.43], [7.47, 9.87, 1.55], [3.39, 9.67, 7.67], [1.56, 9.7, 1.51], [8.92, 9.52, 5.37], [4.3, 3.61, 7.68], [7.12, 5.81, 6.35], [9.96, 1.29, 7.02], [1.8, 6.93, 5.56], [4.93, 0.67, 4.18], [5.99, 7.84, 1.91], [5.76, 9.88, 8.0], [0.65, 6.74, 8.18], [1.22, 1.54, 3.16], [2.59, 0.8, 5.49], [2.0, 8.39, 9.29], [5.83, 2.05, 2.42], [8.12, 6.7, 8.69], [8.43, 8.77, 7.48], [4.35, 7.3, 6.25], [3.35, 0.27, 9.95], [1.77, 2.26, 0.25], [8.87, 4.59, 4.88], [4.53, 9.75, 2.04], [8.34, 4.6, 0.29], [9.49, 0.11, 3.24], [1.37, 3.79, 7.59], [7.38, 5.46, 2.78], [9.52, 2.68, 8.99], [1.11, 2.82, 5.3], [7.41, 3.36, 6.62], [9.95, 5.25, 2.3]], "Si": [[6.64, 4.72, 8.5], [0.02, 3.13, 1.42], [6.39, 2.94, 4.56], [7.66, 2.2, 0.61], [7.47, 0.97, 6.71], [6.28, 7.63, 7.54], [4.19, 2.81, 10.04], [0.81, 0.42, 9.07], [7.3, 0.64, 3.86]]}}, "density": {"method": "The volume that VASP's r²SCAN gave after the learned potential's quench.", "known_error": "Against 31 measured amorphous metals it was 3% high on average, and its root-mean-square error in a change was 9%.", "g_per_cm3": 6.93}}